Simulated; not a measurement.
{"formula": "SrAuSn", "space_group": "P-6m2", "property": "Mössbauer parameters", "of": {"nucleus": "197Au"}, "method": {"name": "r²SCAN", "program": "dft", "known_error": "Those of linear gold(I) were 11 to 38% too small, and those of square-planar gold(III) up to 1.9 mm/s off, most of all where the measured one is near zero."}, "notes": ["Spin–orbit coupling is left out, which can move the gradients at and beside Au and Sn. In our tests it moved some heavy elements' by next to nothing, and Bi's in Bi₂Se₃ by over half.", "The line was fitted to shifts from −1.47 to +2.45 mm/s, so one outside that range may be further off."], "structure": {"cell": {"a": 4.825, "c": 4.058}, "sites": [["Sr", "1a", 0, 0, 0], ["Au", "1d", "1/3", "2/3", 0.5], ["Sn", "1f", "2/3", "1/3", 0.5]], "relaxed_in": "r²SCAN", "starting_structure": "a calculated one from the Alexandria database"}, "values": {"sites": {"Au": {"isomer_shift_mm_per_s": null, "quadrupole_splitting_mm_per_s": 4.85, "Vzz_1e21_V_per_m2": 45.7, "asymmetry": 0, "Vzz_axis": "along c"}}}, "ground_state": {"method": "r²SCAN", "program": "dft", "energy_above_hull_meV_per_atom": 21, "magnetic_order": "none"}, "notes_on_the_results": {"notes": ["The parameters are for atoms at rest. Velocities are for the γ ray of 77.3 keV. The splitting has the sign of eQVzz, for the ground level's tabulated quadrupole moment Q of +547 mb (Stone, IAEA, INDC(NDS)-0833, 2021).", "At Au the isomer shift comes out as +3.89 mm/s.", "By Löwdin's projections in the DFT code, Au's d orbitals hold 9.67 electrons, and dxy + dx²−y² − (dxz + dyz)/2 − dz² is −0.06, with z along the axis of Vzz. These counts move charge from anions to cations, so they compare only between sites with like neighbours, and to about 0.03 electron. A positive imbalance makes Vzz more positive, but uneven p orbitals, which aren't counted, often outweigh it.", "The isomer shift is against a source in Pt, from the density at the nucleus by a straight line that is fitted to the measured shifts of 12 sites. It misses those by nearly a fifth of their range, so the shift isn't given as a value.", "The remaining notes are on the crystal's structure and ground state.", "The crystal lies 21 meV per atom above another structure of this formula, a measured one (COD 1510302) in space group Pnma."]}, "run_times": {"this_property": ["r²SCAN single point with electric field gradients (3 atoms, 14,812 k-points): 97 s on 4 vCPUs (Intel Xeon).", "r²SCAN single point with electric field gradients on a coarser k-mesh as a check (3 atoms, 5,780 k-points): 90 s on 4 vCPUs (Intel Xeon).", "r²SCAN single point (3 atoms, 3,136 k-points): 50 s on 4 vCPUs (Intel Xeon).", "Together these used 16 vCPU-minutes."]}}